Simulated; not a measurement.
{"molecule": "PdO(OH)", "what": "How hydroxooxopalladium ionises, takes up an electron and breaks into ions, in the gas", "formula": "HO2Pd", "ligands": {"OH": "hydroxo"}, "about": "Each species is calculated as one molecule in vacuum, in its lowest form found. Molecules are chosen to fill series, and some have never been made.", "series": ["The ions of MO(OH), in the gas", "The ions of Pd(O)X, in the gas", "Ions by the loss of O from MO(OH), in the gas", "Ions by the loss of O from Pd(O)X, in the gas", "Ions by the loss of OH from MO(OH), in the gas", "Ions by the loss of X from Pd(O)X, in the gas"], "method": {"program": "PySCF 2.15.1, with density fitting. Our own code converges most of its orbitals, by direct minimisation, moves the atoms, and does some of its sums in a faster order.", "structures": "Relaxed in ωB97X-D3(BJ) and def2-TZVP (def2-SVP on C and H past 12 atoms), with core potentials beyond Kr, and with diffuse s and p functions for an anion. Differences of its forces gave the harmonic vibrations. Hirshfeld's charges and spins rest on spherical, spin-restricted Hartree–Fock atoms in their ground configurations, with fractional fillings.", "search": "A neutral's shapes, conformers and spins were searched with the learned potential OrbMol-v2, and then with DFT. Each ion was relaxed in its likely spins, first in def2-SVP, from the neutral's structure, from forms that the potential proposed and, with up to 8 atoms, from stretched and bent ones. It's the lowest form that any start reached, even if its bonds changed. Other isomers weren't searched for, and may lie lower.", "energies": "Differences of single points on those structures, with all electrons and scalar relativity (X2C), in x2c-TZVPPall with diffuse s, p and d functions (on H, x2c-TZVPall with a diffuse s). Each electronic state is the lowest found in ωB97X-D3(BJ), and the other methods start from it. Open shells are unrestricted, and so is a singlet where that was found to lower it. The main method is ωB97M-V, whose VV10 term is added after convergence, and B2GP-PLYP is a double hybrid. Each species has the spin that is lowest in ωB97M-V, unless all three other functionals put another lower. PBE0, and r²SCAN more so, tend to spread a hole or an extra electron too widely, which makes such ions too stable. An anion counts only if it holds its electron, in ωB97M-V and at its own structure, since the energy of one that doesn't depends on the basis.", "CCSD(T)": "On BHandHLYP's determinant of the same state, in x2c-QZVPPall with diffuse s to f functions (on H, x2c-TZVPPall with diffuse s and p). The empty orbitals are cut to the natural ones with fillings over about 10⁻⁴, and MP2 adds the rest. The valence is correlated, with the outer core of groups 1 to 12 and the filled d shell of groups 13 and 14. It isn't extrapolated to a complete basis.", "shared_terms": "Every method's value includes the same spin–orbit shift, from two-component X2C with Boettger's screening, in a split-valence basis, with 30% exact and 70% non-collinear Slater exchange, whose spin part is scaled where a transition metal's spin would otherwise change. In tests that scaling itself lowered a state by up to 0.14 eV (2% of an ionisation energy), and which states had it isn't recorded. The shift can also miss much of a degenerate level's lowering, which matters most in small radicals of heavy metals. Adiabatic values and thresholds are for 0 K, with the same unscaled zero-point energies. Vertical ones have none. An affinity is positive where the anion lies below the neutral.", "neutrals_whose_search_was_refined_in_PBE0-D3(BJ)_in_dft": ["OH"]}, "checks_against_measurements": ["On 24 measured vertical ionisation energies of transition metals' compounds (d⁰ and d¹⁰ halides and oxides, metallocenes and two carbonyls), ωB97M-V is off by a mean of 0.22 eV (2.3%), which passes the limit of 5% that was set beforehand, as do its trends. It had no case like this one, so this counts as unchecked.", "On 23 measured adiabatic ionisation energies of transition metals' compounds (small oxides, carbonyls, Cp compounds and three monofluorides), ωB97M-V is off by a mean of 0.22 eV (2.9%), which passes the limit of 5% that was set beforehand, as do its trends. It had no case like this one, so this counts as unchecked.", "On 36 measured adiabatic electron affinities of transition metals' compounds (mostly oxides and carbonyls, with only two halides), ωB97M-V is off by a mean of 0.20 eV (9.8%), which passes the limit of 12% that was set beforehand, as do its trends. It had no case like this one, so this counts as unchecked.", "On 14 measured vertical detachment energies (two thirds of them of metal halides' closed-shell anions), ωB97M-V is off by a mean of 0.13 eV (2.7%), but that is too few to judge. It gave no value for 1 more. Its mean signed error is -2.0%, and its largest is 0.22 eV. Its differences between related molecules are 17% off, and 5 of the 5 that are clearly not zero have the right sign. The other methods' mean errors are PBE0-D3(BJ) 11.1% on 14, r²SCAN-D4 15.0% on 14, B2GP-PLYP-D3(BJ) 5.4% on 14, CCSD(T) 1.2% on 14.", "On 16 measured thresholds of dissociative ionisation (of halomethanes, three hydrides and three carbonyls), ωB97M-V is off by a mean of 0.25 eV (2.1%), which passes the limit of 3% that was set beforehand, as do its trends. It had no case like this one, so this counts as unchecked.", "Vertical affinities and the other thresholds have no check of their own."], "check_of_the_search": "120 of these molecules, of up to 25 atoms, were drawn at random and calculated again from other starts, with twice the search. Of 63 main-group ones, 59 kept their ionisation energies and adiabatic affinity within 0.05 eV (about 0.5% of an ionisation energy), and in 1 a value changed by over 0.2 eV or only one search found the ion. Of 57 with a transition metal, 54 kept their ionisation energies and adiabatic affinity within 0.05 eV (about 0.5% of an ionisation energy), and in none a value changed by over 0.2 eV or only one search found the ion.", "check_in_a_second_code": "Psi4 1.11 repeated ωB97M-V's single points for 56 small molecules drawn at random, from its own first guess and with no search for the electronic state. Of 99 adiabatic ionisation energies and affinities, 88 agree within 0.02 eV (about 0.2% of an ionisation energy, or 1% of an affinity), and 9 differ by over 0.1 eV. In 8 of those Psi4's total energies are the higher, as they would be if it stopped in a higher state. The median difference is 0.3 meV. ", "doubts": ["Some of these results are doubtful; see the notes after them."], "ionisation": {"vertical_ionisation_energy": {"eV": {"ωB97M-V": 10.07, "PBE0-D3(BJ)": 10.05, "r²SCAN-D4": 10.04, "B2GP-PLYP-D3(BJ)": 10.26, "CCSD(T)": 10.24}, "agreement": "They agree on its sign, and span 0.22 eV (2% of ωB97M-V's).", "of_which_eV": {"spin–orbit": 0.0}}, "adiabatic_ionisation_energy": {"eV": {"ωB97M-V": 9.96, "PBE0-D3(BJ)": 9.99, "r²SCAN-D4": 10.03, "B2GP-PLYP-D3(BJ)": 10.13, "CCSD(T)": 10.14}, "agreement": "They agree on its sign, and span 0.18 eV (2% of ωB97M-V's).", "of_which_eV": {"zero-point": -0.05, "spin–orbit": 0.01}}, "the_ion's_relaxation_from_the_neutral's_structure_in_ωB97M-V_eV": -0.07, "the_orbital_that_is_emptied_in_ωB97M-V": {"percent_on": {"O 2p": 82, "Pd 4d": 17}, "rms_radius_Å": 1.2, "without_that_electron_it_is_a": "triplet"}}, "attachment": {"vertical_electron_affinity": {"eV": {"ωB97M-V": 2.61, "PBE0-D3(BJ)": 2.52, "r²SCAN-D4": 2.54, "B2GP-PLYP-D3(BJ)": 3.08, "CCSD(T)": 2.79}, "agreement": "They agree on its sign, and span 0.56 eV (21% of ωB97M-V's).", "of_which_eV": {"spin–orbit": 0.0}}, "adiabatic_electron_affinity": {"eV": {"ωB97M-V": 2.7, "PBE0-D3(BJ)": 2.59, "r²SCAN-D4": 2.61, "B2GP-PLYP-D3(BJ)": 3.19, "CCSD(T)": 2.86}, "agreement": "They agree on its sign, and span 0.60 eV (22% of ωB97M-V's).", "of_which_eV": {"zero-point": 0.01, "spin–orbit": 0.0}}, "anion's_vertical_detachment_energy": {"eV": {"ωB97M-V": 2.78, "PBE0-D3(BJ)": 2.67, "r²SCAN-D4": 2.68, "B2GP-PLYP-D3(BJ)": 3.28, "CCSD(T)": 2.95}, "agreement": "They agree on its sign, and span 0.61 eV (22% of ωB97M-V's).", "of_which_eV": {"spin–orbit": 0.0}}, "the_ion's_relaxation_from_the_neutral's_structure_in_ωB97M-V_eV": -0.08, "the_extra_electron's_orbital_in_the_relaxed_anion_in_ωB97M-V": {"percent_on": {"Pd 4d": 47, "O 2p": 23, "Pd 5s": 15, "beyond the free atoms' filled and partly filled shells": 16}, "rms_radius_Å": 1.5, "without_that_electron_it_is_a": "quartet"}}, "breaking": {"a_threshold_is": "The least energy that an electron has to bring, for two parts at rest in their lowest forms. An ion can appear later than that, since no barrier or rate of breaking is calculated, and attachment happens only at the molecule's resonances, which aren't calculated either. A negative threshold means that the step gives out energy. To break a bond into neutrals or an ion pair, an electron usually has to excite the molecule first, which can take several eV more than the energy given. Only the breaks that are listed were calculated, and another, such as one within a ligand or the loss of H2 or HX, may need less.", "breaks": [{"parts": [{"species": "Pd(OH)", "name": "hydroxopalladium", "spins": {"Pd(OH)": "doublet", "Pd(OH)⁺": "triplet", "Pd(OH)⁻": "singlet"}, "in_ωB97M-V_eV": {"adiabatic ionisation energy": 8.95, "adiabatic electron affinity": 1.18}}, {"species": "O", "name": "oxygen atom", "spins": {"O": "triplet", "O⁺": "quartet", "O⁻": "doublet"}, "in_ωB97M-V_eV": {"adiabatic ionisation energy": 13.79, "adiabatic electron affinity": 1.47}}], "thresholds": [{"bond dissociation energy at 0 K": "PdO(OH) → Pd(OH) + O", "eV": {"ωB97M-V": 2.5, "PBE0-D3(BJ)": 2.84, "r²SCAN-D4": 3.49, "B2GP-PLYP-D3(BJ)": 2.54, "CCSD(T)": 2.83}, "agreement": "They agree on its sign, and span 0.99 eV (40% of ωB97M-V's).", "of_which_eV": {"zero-point": -0.06, "spin–orbit": -0.03}}, {"dissociative ionisation": "e⁻ + PdO(OH) → Pd(OH)⁺ + O + 2 e⁻", "eV": {"ωB97M-V": 11.45, "PBE0-D3(BJ)": 11.68, "r²SCAN-D4": 12.24, "B2GP-PLYP-D3(BJ)": 11.71, "CCSD(T)": 11.85}, "agreement": "They agree on its sign, and span 0.79 eV (7% of ωB97M-V's).", "of_which_eV": {"zero-point": -0.08, "spin–orbit": -0.01}, "dissociation_energy_of_PdO(OH)⁺_into_these_in_ωB97M-V_eV": 1.49}, {"dissociative ionisation": "e⁻ + PdO(OH) → Pd(OH) + O⁺ + 2 e⁻", "eV": {"ωB97M-V": 16.28, "PBE0-D3(BJ)": 16.67, "r²SCAN-D4": 17.18, "B2GP-PLYP-D3(BJ)": 16.18, "CCSD(T)": 16.34}, "agreement": "They agree on its sign, and span 1.00 eV (6% of ωB97M-V's).", "of_which_eV": {"zero-point": -0.06, "spin–orbit": -0.03}, "dissociation_energy_of_PdO(OH)⁺_into_these_in_ωB97M-V_eV": 6.32}, {"dissociative attachment": "e⁻ + PdO(OH) → Pd(OH)⁻ + O", "eV": {"ωB97M-V": 1.31, "PBE0-D3(BJ)": 1.6, "r²SCAN-D4": 2.07, "B2GP-PLYP-D3(BJ)": 1.0, "CCSD(T)": 1.33}, "agreement": "They agree on its sign, and span 1.07 eV (82% of ωB97M-V's).", "of_which_eV": {"zero-point": -0.08, "spin–orbit": -0.01}, "dissociation_energy_of_PdO(OH)⁻_into_these_in_ωB97M-V_eV": 4.02}, {"dissociative attachment": "e⁻ + PdO(OH) → Pd(OH) + O⁻", "eV": {"ωB97M-V": 1.03, "PBE0-D3(BJ)": 1.47, "r²SCAN-D4": 2.0, "B2GP-PLYP-D3(BJ)": 1.16, "CCSD(T)": 1.44}, "agreement": "They agree on its sign, and span 0.97 eV (94% of ωB97M-V's).", "of_which_eV": {"zero-point": -0.06, "spin–orbit": -0.03}, "dissociation_energy_of_PdO(OH)⁻_into_these_in_ωB97M-V_eV": 3.73}, {"ion pair": "e⁻ + PdO(OH) → Pd(OH)⁺ + O⁻ + e⁻", "eV": {"ωB97M-V": 9.98, "PBE0-D3(BJ)": 10.32, "r²SCAN-D4": 10.75, "B2GP-PLYP-D3(BJ)": 10.33, "CCSD(T)": 10.45}, "agreement": "They agree on its sign, and span 0.77 eV (8% of ωB97M-V's).", "of_which_eV": {"zero-point": -0.08, "spin–orbit": -0.01}}]}, {"parts": [{"species": "PdO", "name": "palladium monoxide", "spins": {"PdO": "triplet", "PdO⁺": "quartet", "PdO⁻": "doublet"}, "in_ωB97M-V_eV": {"adiabatic ionisation energy": 8.9, "adiabatic electron affinity": 1.4}}, {"species": "OH", "name": "hydroxyl radical", "spins": {"OH": "doublet", "OH⁺": "triplet", "OH⁻": "singlet"}, "in_ωB97M-V_eV": {"adiabatic ionisation energy": 12.98, "adiabatic electron affinity": 1.7}}], "thresholds": [{"bond dissociation energy at 0 K": "PdO(OH) → PdO + OH", "eV": {"ωB97M-V": 2.53, "PBE0-D3(BJ)": 2.74, "r²SCAN-D4": 3.14, "B2GP-PLYP-D3(BJ)": 2.69, "CCSD(T)": 2.86}, "agreement": "They agree on its sign, and span 0.61 eV (24% of ωB97M-V's).", "of_which_eV": {"zero-point": -0.12, "spin–orbit": 0.0}}, {"dissociative ionisation": "e⁻ + PdO(OH) → PdO⁺ + OH + 2 e⁻", "eV": {"ωB97M-V": 11.43, "PBE0-D3(BJ)": 11.59, "r²SCAN-D4": 11.89, "B2GP-PLYP-D3(BJ)": 11.69, "CCSD(T)": 11.66}, "agreement": "They agree on its sign, and span 0.46 eV (4% of ωB97M-V's).", "of_which_eV": {"zero-point": -0.11, "spin–orbit": 0.01}, "dissociation_energy_of_PdO(OH)⁺_into_these_in_ωB97M-V_eV": 1.47}, {"dissociative ionisation": "e⁻ + PdO(OH) → PdO + OH⁺ + 2 e⁻", "eV": {"ωB97M-V": 15.5, "PBE0-D3(BJ)": 15.7, "r²SCAN-D4": 16.13, "B2GP-PLYP-D3(BJ)": 15.62, "CCSD(T)": 15.79}, "agreement": "They agree on its sign, and span 0.63 eV (4% of ωB97M-V's).", "of_which_eV": {"zero-point": -0.16, "spin–orbit": 0.0}, "dissociation_energy_of_PdO(OH)⁺_into_these_in_ωB97M-V_eV": 5.54}, {"dissociative attachment": "e⁻ + PdO(OH) → PdO⁻ + OH", "eV": {"ωB97M-V": 1.12, "PBE0-D3(BJ)": 1.2, "r²SCAN-D4": 1.32, "B2GP-PLYP-D3(BJ)": 1.36, "CCSD(T)": 1.03}, "agreement": "They agree on its sign, and span 0.33 eV (29% of ωB97M-V's).", "of_which_eV": {"zero-point": -0.12, "spin–orbit": -0.02}, "dissociation_energy_of_PdO(OH)⁻_into_these_in_ωB97M-V_eV": 3.83}, {"dissociative attachment": "e⁻ + PdO(OH) → PdO + OH⁻", "eV": {"ωB97M-V": 0.82, "PBE0-D3(BJ)": 1.17, "r²SCAN-D4": 1.53, "B2GP-PLYP-D3(BJ)": 0.95, "CCSD(T)": 1.08}, "agreement": "They agree on its sign, and span 0.71 eV (87% of ωB97M-V's).", "of_which_eV": {"zero-point": -0.12, "spin–orbit": 0.0}, "dissociation_energy_of_PdO(OH)⁻_into_these_in_ωB97M-V_eV": 3.53}, {"ion pair": "e⁻ + PdO(OH) → PdO⁺ + OH⁻ + e⁻", "eV": {"ωB97M-V": 9.72, "PBE0-D3(BJ)": 10.01, "r²SCAN-D4": 10.28, "B2GP-PLYP-D3(BJ)": 9.95, "CCSD(T)": 9.88}, "agreement": "They agree on its sign, and span 0.56 eV (6% of ωB97M-V's).", "of_which_eV": {"zero-point": -0.11, "spin–orbit": 0.01}}]}], "notes": ["In ωB97M-V the lowest dissociative ionisation here is e⁻ + PdO(OH) → PdO⁺ + OH + 2 e⁻, at 11.43 eV. It's the lowest in the other methods too.", "In ωB97M-V the lowest dissociative attachment here is e⁻ + PdO(OH) → PdO + OH⁻, at 0.82 eV. Another is lower in r²SCAN-D4 and CCSD(T)."]}, "structures": [{"species": "PdO(OH)", "spin": "quartet", "⟨S²⟩_in_ωB97M-V": 3.77, "spins_relaxed": ["doublet", "quartet"], "electronic_energies_of_other_low_spins_over_this_one_eV": {"doublet": {"ωB97M-V": 0.29, "PBE0-D3(BJ)": 0.22, "r²SCAN-D4": 0.18, "B2GP-PLYP-D3(BJ)": 0.22, "note": "This is a mixture of spins (⟨S²⟩ is 1.76 in ωB97M-V), so the pure doublet's gap may differ much."}}, "starts_relaxed": {"by the learned potential": 50, "by DFT": 11}, "in_ωB97X-D3(BJ)": {"parts": [{"part": "Pd", "count": 1, "Hirshfeld_charge_e": 0.69, "Hirshfeld_spin": 1.55}, {"part": "O", "count": 1, "distances_Å": {"Pd–O": 1.765}, "Hirshfeld_charge_e": -0.32, "Hirshfeld_spin": 1.23}, {"part": "OH", "count": 1, "distances_Å": {"Pd–O": 1.905}, "Hirshfeld_charge_e": -0.38, "Hirshfeld_spin": 0.22}], "angles_degrees": {"O–Pd–O": [178]}, "zero_point_energy_eV": 0.384, "harmonic_wavenumbers_cm⁻¹": "132 177 622 642 727 3901", "atoms_Å": "Pd 0.000 0.000 0.000; O -1.399 0.959 -0.487; O 1.534 -0.974 0.573; H 1.733 -1.840 0.209"}}, {"species": "PdO(OH)⁺", "spin": "triplet", "⟨S²⟩_in_ωB97M-V": 2.92, "spins_relaxed": ["singlet", "triplet", "quintet", "septet"], "electronic_energies_of_other_low_spins_over_this_one_eV": {"quintet": {"ωB97M-V": 0.17, "PBE0-D3(BJ)": 0.22, "r²SCAN-D4": 0.36, "B2GP-PLYP-D3(BJ)": 0.15}, "singlet": {"ωB97M-V": 0.24, "PBE0-D3(BJ)": 0.19, "r²SCAN-D4": 0.19, "B2GP-PLYP-D3(BJ)": 0.28, "note": "This is a mixture of spins (⟨S²⟩ is 1.87 in ωB97M-V), so the pure singlet's gap may differ much."}}, "starts_relaxed": {"by the learned potential": 72, "by DFT": 16}, "in_ωB97X-D3(BJ)": {"parts": [{"part": "Pd", "count": 1, "Hirshfeld_charge_e": 0.85, "Hirshfeld_spin": 1.27}, {"part": "O", "count": 1, "distances_Å": {"Pd–O": 1.769}, "Hirshfeld_charge_e": -0.02, "Hirshfeld_spin": 1.57}, {"part": "OH", "count": 1, "distances_Å": {"Pd–O": 2.024}, "Hirshfeld_charge_e": 0.16, "Hirshfeld_spin": -0.84}], "angles_degrees": {"O–Pd–O": [177]}, "zero_point_energy_eV": 0.338, "harmonic_wavenumbers_cm⁻¹": "114 147 326 568 642 3662", "atoms_Å": "Pd 0.000 0.000 0.000; O -1.191 1.066 -0.758; O 1.360 -1.159 0.950; H 1.802 -1.962 0.598"}}, {"species": "PdO(OH)⁻", "spin": "triplet", "⟨S²⟩_in_ωB97M-V": 2.03, "spins_relaxed": ["singlet", "triplet"], "electronic_energies_of_other_low_spins_over_this_one_eV": {"singlet": {"ωB97M-V": 0.35, "PBE0-D3(BJ)": 0.33, "r²SCAN-D4": 0.32, "B2GP-PLYP-D3(BJ)": 0.83, "note": "This is a mixture of spins (⟨S²⟩ is 1.01 in ωB97M-V), so the pure singlet's gap may differ much. It's probably about twice as large."}}, "starts_relaxed": {"by the learned potential": 40, "by DFT": 10}, "in_ωB97X-D3(BJ)": {"parts": [{"part": "Pd", "count": 1, "Hirshfeld_charge_e": 0.17, "Hirshfeld_spin": 0.97}, {"part": "O", "count": 1, "distances_Å": {"Pd–O": 1.792}, "Hirshfeld_charge_e": -0.59, "Hirshfeld_spin": 0.93}, {"part": "OH", "count": 1, "distances_Å": {"Pd–O": 1.989}, "Hirshfeld_charge_e": -0.58, "Hirshfeld_spin": 0.1}], "angles_degrees": {"O–Pd–O": [180]}, "zero_point_energy_eV": 0.375, "harmonic_wavenumbers_cm⁻¹": "140 152 508 613 754 3883", "atoms_Å": "Pd 0.000 0.000 0.000; O -1.464 0.878 -0.544; O 1.628 -0.967 0.609; H 1.677 -1.840 0.211"}}], "notes_on_the_results": {"doubts": ["ωB97M-V is 0.47 eV from CCSD(T) for e⁻ + PdO(OH) → Pd(OH)⁺ + O⁻ + e⁻ (and over 0.35 eV for 2 more thresholds), so the main value is unsure.", "In ωB97M-V, PdO(OH)⁺ is a mixture of spins (⟨S²⟩ is 2.92, against 2.00 for a pure triplet), and no energy is corrected for that.", "In the reference determinant of B2GP-PLYP-D3(BJ), PdO⁻ is a mixture of spins (⟨S²⟩ is 1.48, against 0.75 for a pure doublet), which makes B2GP-PLYP-D3(BJ) less sure.", "In ωB97M-V, PdO(OH)⁺ at the neutral's structure is a mixture of spins (⟨S²⟩ is 2.83, against 2.00 for a pure triplet), and no energy is corrected for that."]}, "run_times": ["search over shapes, conformers and spins, with the learned potential OrbMol-v2, 3 runs (2 to 4 atoms): 10 to 21 s each on 4 vCPUs (AMD EPYC).", "ωB97X-D3(BJ) relaxations of a neutral species, with its vibrations, and its single points in four functionals and with spin–orbit coupling, and its ions at that structure, its Hartree–Fock orbitals and its dipole in small fields, in PySCF, 5 runs (1 to 4 atoms): 21 to 576 s each on 4 vCPUs (AMD EPYC).", "CCSD(T) in a quadruple-zeta basis, in PySCF, 12 runs (2 to 4 atoms): 53 to 565 s each on 8 vCPUs (AMD EPYC, Intel Xeon).", "search over the ions' shapes, conformers and spins, with the learned potential OrbMol-v2, 2 runs (3 to 4 atoms): 15 to 36 s each on 4 vCPUs (AMD EPYC).", "ωB97X-D3(BJ) relaxations of a cation, with its vibrations, and its single points in four functionals and with spin–orbit coupling, in PySCF, 5 runs (1 to 4 atoms): 7 to 413 s each on 4 vCPUs (AMD EPYC).", "ωB97X-D3(BJ) relaxations of an anion, with its vibrations, and its single points in four functionals and with spin–orbit coupling, in PySCF, 5 runs (1 to 4 atoms): 10 to 461 s each on 4 vCPUs (AMD EPYC).", "CCSD(T) in a quadruple-zeta basis, in PySCF, 6 runs (1 to 2 atoms): 5 to 10 s each on 4 vCPUs (AMD EPYC)."]}